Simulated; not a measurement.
{"formula": "Na4Ga3Ge3O12I", "space_group": "P-43n", "property": "lattice thermal conductivity", "of": {"temperature_K": 600}, "method": {"name": "the phonons' Boltzmann equation with three-phonon, four-phonon and isotope scattering, and wave-like tunnelling between branches, on forces from r²SCAN", "program": "The DFT code, phono3py 4.13 and FourPhonon 1.3, with our own scripts for the force constants", "known_error": "In our test of r²SCAN near 300 K on 7 crystals with such strongly damped phonons, it was typically a factor of 1.4 from the measured value, and mostly too low."}, "notes": ["The crystal is taken as perfectly ordered, and any mixing of its elements on one kind of site, as in a solid solution, would usually lower the conductivity, and greatly if their masses differ widely.", "The conductivity is a mean over directions, for the perfect lattice as it is at 0 K, whether or not that survives to this temperature.", "The force constants were fitted to the forces in 32 randomly displaced supercells, with Born charges found by perturbation theory with r²SCAN.", "The strongest bonds set the cubic forces' share, which says little of a loosely held atom.", "The carriers' medians are weighted by the heat that each mode carries, and that of the free path needn't be the product of the other two. These medians follow whichever modes still carry the heat, so more scattering can raise them.", "Branches are counted from the lowest at each wavevector.", "The phonons' mesh has 125 wavevectors, and a listed mode's share of the heat is that of all its equivalent wavevectors together. The modes nearest Γ also stand for the longer waves that the mesh misses, so their shares, and those of the lowest frequencies, depend on the mesh. The four-phonon rates are sampled at random, so the lifetime and share of a mode that is scattered mostly that way can be far off.", "Tunnelling between branches is in the conductivity, and is left out of the shares of the heat and of the medians.", "Wavevectors q are in the reciprocal axes of the conventional cell.", "The values leave out spin–orbit coupling.", "The remaining notes are on the crystal's structure and ground state.", "The gap in r²SCAN is typically 20 to 30% too narrow, by our tests.", "With spin–orbit coupling a gap in r²SCAN is usually too narrow, so it needn't be nearer the real one than the gap without."], "caution": "Some of these results are doubtful; see the notes after them.", "values": {"conductivity_W_per_m_K": 1.4, "isotopically_pure_conductivity_W_per_m_K": 1.4, "conductivity_in_100_nm_grains_W_per_m_K": 1.1, "frequency_below_which_heat_is_carried_in_100_nm_grains_cm-1": {"50%": 38, "90%": 141}, "percent_of_heat_by_the_lowest_three_branches_in_100_nm_grains": 50, "lattice_thermal_diffusivity_mm2_per_s": 0.61, "isochoric_heat_capacity_MJ_per_m3_K": 2.21, "heat_carriers": {"median_free_path_nm": 23, "median_speed_km_per_s": 2.0, "median_lifetime_ps": 7.3, "percent_of_heat_capacity_that_carries_half_the_heat": 0.32}, "frequency_below_which_heat_is_carried_cm-1": {"50%": 33, "90%": 130}, "percent_of_heat_by_frequency_cm-1": {"0 to 25": 36, "25 to 50": 28, "50 to 75": 16, "75 to 100": 6, "100 to 125": 3, "125 to 150": 4, "150 to 175": 1, "175 to 200": 1, "200 to 225": 1, "over 225": 5}, "percent_of_heat_by_branch": {"1": 28, "2": 23, "3": 11, "4": 1, "5": 0, "6": 1, "7 to 138": 36}, "modes_that_carry_the_most_heat": [{"branch": 2, "at": "q = (1/5, 0, 0)", "equivalent_wavevectors": 6, "frequency_cm-1": 18, "speed_km_per_s": 2.5, "lifetime_ps": 38, "percent_of_heat": 13.4}, {"branch": 1, "at": "q = (1/5, 0, 0)", "equivalent_wavevectors": 6, "frequency_cm-1": 18, "speed_km_per_s": 2.5, "lifetime_ps": 38, "percent_of_heat": 13.4}, {"branch": 1, "at": "q = (1/5, 1/5, 0)", "equivalent_wavevectors": 12, "frequency_cm-1": 20, "speed_km_per_s": 1.9, "lifetime_ps": 28, "percent_of_heat": 9.7}, {"branch": 3, "at": "q = (1/5, 0, 0)", "equivalent_wavevectors": 6, "frequency_cm-1": 33, "speed_km_per_s": 4.4, "lifetime_ps": 7.0, "percent_of_heat": 7.6}, {"branch": 2, "at": "q = (1/5, 1/5, 0)", "equivalent_wavevectors": 12, "frequency_cm-1": 26, "speed_km_per_s": 2.0, "lifetime_ps": 15, "percent_of_heat": 5.6}, {"branch": 1, "at": "q = (1/5, 1/5, 1/5)", "equivalent_wavevectors": 8, "frequency_cm-1": 27, "speed_km_per_s": 1.9, "lifetime_ps": 12, "percent_of_heat": 2.6}, {"branch": 2, "at": "q = (1/5, 1/5, 1/5)", "equivalent_wavevectors": 8, "frequency_cm-1": 27, "speed_km_per_s": 1.9, "lifetime_ps": 12, "percent_of_heat": 2.6}, {"branch": 9, "at": "q = (1/5, 1/5, 1/5)", "equivalent_wavevectors": 8, "frequency_cm-1": 65, "speed_km_per_s": 3.9, "lifetime_ps": 2.7, "percent_of_heat": 2.3}], "heat_capacity_weighted_anharmonic_linewidth_percent_of_frequency": 6.4, "cubic_forces_at_classical_thermal_displacements_percent_of_harmonic": 24, "four_phonon_percent_of_heat_carrying_phonons_scattering": 26, "tunnelling_percent_of_conductivity": 39}, "structure": {"cell": {"a": 9.261}, "sites": [["Na", "8e", 0.1888, 0.1888, 0.1888], ["Ga", "6c", 0.25, 0.5, 0], ["Ge", "6d", 0.25, 0, 0.5], ["O", "24i", 0.0729, 0.3584, 0.6484], ["I", "2a", 0, 0, 0]], "relaxed_in": "r²SCAN", "starting_structure": "a calculated one from the Materials Cloud three-dimensional crystals database, as copied in the data set Massive Atomic Diversity"}, "ground_state": {"method": "r²SCAN", "program": "dft", "energy_above_hull_meV_per_atom": 0, "magnetic_order": "none"}, "notes_on_the_results": {"notes": ["The conductivity would be 24% higher without four-phonon scattering, and unchanged in the relaxation-time approximation.", "Our own correction for the longest sound waves, which phono3py's mesh samples poorly, gives 13% of the conductivity.", "The grains' walls are taken to scatter every phonon. The conductivity in grains includes 0.52 W/(m K) of tunnelling, which was calculated again with the walls' scattering added to the modes' widths.", "Tunnelling isn't calculated again for the mean values without four-phonon scattering and with one isotope of each element, but is held at 0.52 W/(m K).", "By the fitted force constants, the lowest optical mode at Γ is 38 cm⁻¹, with 86% of its kinetic energy on I and 12% on Na; and the lowest mode of the waves that double the cell, at M, is 29 cm⁻¹, with 66% of its kinetic energy on I and 12% on Na. Under 40 cm⁻¹ the fit can be off by tens of cm⁻¹, and can hide a weak instability. A mode can be low because its atoms are heavy, so these shares needn't show which atom is held most loosely.", "At 600 K its phonons are strongly damped. Heat then also shifts their frequencies, which is left out, and can change the value by a third or more.", "A separate calculation of its harmonic spectrum, by frozen waves, found no imaginary mode at its own wavevectors.", "The remaining notes are on the crystal's structure and ground state.", "The ground state's band edges weren't searched for again with spin–orbit coupling, so its gap with that may be too wide."]}, "run_times": {"this_property": ["Drawing of randomly displaced supercells: 3 s on 4 vCPUs (AMD EPYC).", "r²SCAN single point, 36 runs: from 11 s (138 atoms, 1 k-point) to 84 s (230 atoms, 4 k-points) on 16 vCPUs (AMD EPYC), summing to 19 min.", "r²SCAN DFPT permittivity and Born charges with their ground state (46 atoms, 3×3×3 k-mesh, further k-points of its own for the field's response): 31 s on 16 vCPUs (AMD EPYC).", "phono3py and FourPhonon, phonon Boltzmann transport with three-phonon scattering and randomly sampled four-phonon processes, after a fit of force constants to given forces (46 atoms, 125 three-phonon q-points): 3.2 min on 16 vCPUs (AMD EPYC).", "Together these used 6.0 vCPU-hours."]}}